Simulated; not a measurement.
{"formula": "KLiPu2S4", "space_group": "Cmcm", "property": "magnetic ground state among collinear orders", "method": {"name": "r²SCAN", "program": "dft", "known_error": "On compounds of Ce, Yb and the actinides in our tests, it told rightly whether a magnet has a net moment or is an antiferromagnet in 29 of 41, and gave moments to 30 of 43 that have no magnetic order."}, "notes": ["The moments are spins alone, and a site's is that within a sphere whose radius is about 0.4 of its atom's shortest bond.", "A label such as S1 counts that element's sites, in the structure's order.", "The values with spin–orbit coupling rest on a further run, with no atom moved and the spins started along c. All the others leave it out. A small change in an actinide's spin doesn't show that the coupling matters little.", "A partly filled 5f shell has several states in r²SCAN, and a calculation can end in one that is up to 0.1 eV per atom above the lowest, with another gap and another ranking of the magnetic orders.", "The moments on plutonium are the spins alone, without the orbital moment, which opposes the spin and is usually as large or larger. The real moments on plutonium, and their order, may be quite different, or they may vanish. With five 5f electrons plutonium's real moment is about 1 μB at most, and with six it is zero, so a larger spin here doesn't mean a larger real moment.", "r²SCAN puts the filled 5f levels of plutonium too high and the empty ones too low, so the real gap may be much wider than r²SCAN's."], "caution": "Some of these results are doubtful; see the notes after them.", "values": {"magnetic_order": "ferromagnetic", "kind_of_order_is_decided_in_this_method": true, "net_moment_μB_per_formula_unit": 10.0, "magnetisation_T": 0.59, "site_moments_μB": {"Pu": 4.72, "S1": -0.07, "S2": -0.05, "S3": -0.06}, "with_spin_orbit": {"sizes_of_spin_moments_μB": {"Pu": 4.56}, "net_spin_moment_μB_per_formula_unit": 9.72}, "without_it_on_the_same_k_points": {"sizes_of_spin_moments_μB": {"Pu": 4.72}, "net_spin_moment_μB_per_formula_unit": 10.0}, "list_of_orders": [{"order": "parallel spins", "energy_meV_per_magnetic_atom": 0}, {"order": "spins opposed in all of the Pu–Pu pairs at 3.98 Å, none at 4.11 Å, all at 4.19 Å, none at 5.35 Å and all at 5.72 Å", "energy_meV_per_magnetic_atom": 1.2}, {"order": "spins opposed in all of the Pu–Pu pairs at 3.98 Å, none at 4.11 Å, none at 4.19 Å, none at 5.35 Å and all at 5.72 Å", "energy_meV_per_magnetic_atom": 3.3}, {"order": "spins opposed in none of the Pu–Pu pairs at 3.98 Å, all at 4.11 Å, half at 4.19 Å, none at 5.35 Å and all at 5.72 Å", "energy_meV_per_magnetic_atom": 7.1}, {"order": "spins opposed in all of the Pu–Pu pairs at 3.98 Å, none at 4.11 Å, none at 4.19 Å, all at 5.35 Å and all at 5.72 Å", "energy_meV_per_magnetic_atom": 7.2}]}, "structure": {"cell": {"a": 4.108, "b": 13.733, "c": 14.043}, "sites": [["K", "4c", 0, 0.1089, 0.25], ["Li", "4c", 0, 0.8371, 0.25], ["Pu", "8f", 0, 0.3683, 0.0595], ["S", "4a", 0, 0, 0], ["S", "4c", 0, 0.4284, 0.25], ["S", "8f", 0, 0.2588, 0.6091]], "relaxed_in": "r²SCAN", "starting_structure": "a calculated one from the Alexandria database"}, "ground_state": {"method": "r²SCAN", "program": "dft", "energy_above_hull_meV_per_atom": 3}, "notes_on_the_results": {"notes": ["A run with spin–orbit coupling can settle in several states, so it was started both afresh and from the saved density of a run without the coupling. The start from the density gives the values with the coupling, since it ended 27 meV per Pu atom below the fresh start, which had no gap, or one under 0.05 eV. These starts can't rule out a still lower state. Each run that read the density was on the DFT code, and its time includes a repeat of the run that saved it.", "By their coarse meshes of k-points, the list's energies can be several meV off.", "The pairs that S bridges at over 140° are Pu–S–Pu at 5.35 Å (146°) and 5.72 Å (180°).", "This is the lowest state found from 14 collinear starts. The list's distances and energies, per Pu, are from rougher runs with fewer k-points, on the structure relaxed from parallel spins. With the full k-points, and relaxed only where that promised a gain, the best other state lies 1.2 meV per Pu higher. The gap depends on the magnetic order: on the k-points of the final runs in r²SCAN, an order with opposed spins at +1.2 meV per Pu has a gap about 0.7 eV wider than the given order's. The list leaves out further states, from +9.8 up."]}}